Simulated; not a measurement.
{"reaction": "[Ga(H₂O)₆]³⁺ + C₂H₂N₃⁻ ⇌ [Ga(C₂H₃N₃)(OH)(H₂O)₄]²⁺ + H₂O", "what": "Binding of C₂H₂N₃⁻, to give Ga(III) with 1 × 1,2,3-triazole, at a net charge of +2", "ligand": {"name": "1,2,3-triazole", "as_a_neutral_molecule": "C₂H₃N₃", "SMILES_without_its_movable_protons,_and_with_its_donors_numbered": "c1c[n-:1][n:2][n:3]1"}, "about": "An equilibrium in water at 25 °C and infinite dilution, of the sort that decides what wet etches, cleans and polishes dissolve and keep in solution. A complex here has one central atom, and is given in its lowest form found, with whatever number of bound waters that has. Ions and ligands are crossed to fill series, so many of these species would really precipitate, polymerise or react further, or form too slowly to be seen, and none of that is considered.", "series": ["Binding of C₂H₂N₃⁻, to give M(III) with 1 × 1,2,3-triazole, at a net charge of +2", "Binding of L, with a charge of −1, to give Ga(III) with 1 × L, at a net charge of +2", "Binding of C₂H₂N₃⁻, to give Ga(III) with n × 1,2,3-triazole, at a net charge of +3 − n"], "method": {"solvent": "There are two models of the water, both inside a continuum. The fuller one gives each solute 12 explicit outer waters, beyond any that are bound to its centre. The other has no outer waters. The continuum has no hydrogen bonds, and hydrates small or highly charged ions too weakly, so without outer waters a reaction that neutralises charge is often too favourable by many powers of ten.", "structures": "The learned potential OrbMol-v2, with a cheap continuum and corrections from DFT, searched the number of bound waters, the donors, the protons' places, the shape and the conformation. The lowest forms were then relaxed in B3LYP-D4 by PySCF, in C-PCM water with SMD's radii, with def2-SVP on H to F, def2-TZVP on heavier atoms (less the main groups' f functions), and diffuse functions on N, chalcogens and halogens. They were ranked by their free energy in ωB97M-V, the main method, less 8 kJ/mol for each bound water, which is our estimate of its gain from outer waters. The lowest was given outer waters, as were any close second and any likely form with one or two more bound waters, which may last only among outer ones. The lowest of those was then taken, by that method and the potential's vibrations, or by DFT's own where those were in doubt. It's used in every method. The model with no outer waters uses the form from which that cluster was begun, which needn't be its own lowest. Except under its clusters, a species is described below as it is with no outer waters.", "outer_waters": "The learned potential searched about 250 arrangements of the outer waters on that form, and B3LYP-D4 relaxed the whole of the likeliest cluster in which the solute keeps its protons and ligands. Its vibrations are from one-sided differences of DFT's forces, less the potential's estimate of their anharmonic error. A solute X has the chemical potential of X(H₂O)₁₂, less that of (H₂O)₁₂ at a twelfth of the liquid's concentration. One minimum so stands for the liquid's many arrangements. Bound waters may come off as it relaxes, which leaves more than 12 outer ones, and those further ones are subtracted at water's own chemical potential. The solute's conformation isn't searched again among the waters, so it may keep an inner hydrogen bond that they would really open. A free ligand, or an ion with only water's ligands, usually has the mean of two or three independent searches. Any CCSD(T) value with outer waters is ωB97M-V's, plus what CCSD(T) changes in the reaction without them, in which each proton is for this counted as H₃O⁺ less H₂O. There is none if a species has another form among the waters.", "free_energies": "All methods share the terms for nuclear motion: a rigid rotor with B3LYP-D4's unscaled harmonic vibrations, from differences of its forces, with Grimme's free-rotor entropy for modes under about 100 cm⁻¹. Small imaginary wavenumbers, which waters' nearly free turns often give, count as real. The terms include the spin's multiplicity and the symmetry number, which for a complex and its clusters is that of its donors on the nearest ideal polyhedron, halved if it's chiral and its ligand isn't. A linear complex has the whole molecule's, if that is larger. Other forms, conformers and orbital degeneracy aren't counted. Solutes are at 1 mol/L, and water is the pure liquid.", "energies": "Final energies are single points by PySCF, in the def2-TZVPD basis with density fitting, in SMD's continuum of water at 25 °C, with SMD18's radii for Br and I and at least 2 Å for each metal. Elements past Kr have def2's scalar-relativistic core potentials, and there is no other relativity, no spin–orbit coupling and no counterpoise correction. The second continuum is C-PCM, with 1.2 times the van der Waals radii (1.32 Å for H, and at least 2.4 Å for metals) and no surface tensions. The values in a vacuum are on the same structures. There most ions with two or more negative charges don't bind their last electrons, which only the basis holds in. CCSD(T) is a composite estimate of its basis limit in a vacuum, with ωB97M-V's solvation energy added: Hartree–Fock in quadruple zeta, MP2's correlation extrapolated from triple and quadruple zeta (both by PySCF), and Psi4's DLPNO-CCSD(T) less its local MP2 in triple zeta, with its normal cut-offs, but for a tight one on pairs and looser ones on triples. The bases are jun-cc-pV(n+d)Z for H, B to F and Al to Cl, cc-pwCVnZ for the d block, and aug-cc-pwCVnZ less its highest diffuse shell for the heavier p block, with core potentials from Cu on. The d block's outer cores and the heavier p block's d shells are correlated, and other cores are frozen. On 14 small reactions of ours, the local approximation was 0.014 eV (0.6% of their mean size) from canonical CCSD(T) on average, and at most 0.04 eV (3%), and bound every complex a little too weakly.", "water": "With outer waters, a water molecule's chemical potential is the step from (H₂O)₁₂ to (H₂O)₁₃, by the means of about 16 searches of each. Without them, it's that of one molecule in the continuum, at 55.34 mol/L.", "properties": "Charges, spins and Wiberg's bond orders are of ωB97M-V's orbitals in SMD, in intrinsic atomic orbitals that are built on the free atoms' Hartree–Fock orbitals. The frontier levels are that calculation's too, where the lowest empty one is often a diffuse state, and the dipole is about the centre of mass.", "tests": "Of 464 species that were searched again with twice the starts, 13 came out over 14 kJ/mol lower with outer waters, which is 2.5 powers of ten in a constant, and 13 as much higher. The largest fall was 25 kJ/mol. Of 925 searches of outer waters on ions that had several, 1 ended over 25 kJ/mol above their middle one, or the lower of two. Such a stray is left out, but wouldn't be noticed in a complex with a ligand, which nearly always has only one. In 189 reactions with no outer waters, ωB97M-V/def2-QZVPPD was 2.9 kJ/mol from the main method on average (4.2% of their free energies' mean size). In 189 reactions with no outer waters, ωB97M-V by Psi4 was 0.9 kJ/mol from the main method on average (1.3% of their free energies' mean size).", "runs": "The runs below include those on rival forms, whose warnings needn't apply to the forms that are used."}, "results": [{"model": "with 12 outer waters", "equation": "[Ga(H₂O)₆]³⁺ + C₂H₂N₃⁻ ⇌ [Ga(C₂H₃N₃)(OH)(H₂O)₄]²⁺ + H₂O", "known_error": "Against 553 binding constants that were measured, or follow from measured constants, ωB97M-V's values with 12 outer waters were 2.5 powers of ten off on average (50% of their mean size), with a mean error of +1.8. The other methods' average misses were: PBE0-D3(BJ) 3.3, r²SCAN-D4 2.9, CCSD(T) 2.5 (on 131). Between like-charged cases that differ only in the ion or the ligand, the 2741 changes were off by 67% of their measured mean size, and 92% of the 1754 of a power of ten or more had the right sign. Within one oxidation state, the 2708 changes were off by 67% of their measured mean size, and 92% of the 1736 of a power of ten or more had the right sign. The check of ωB97M-V, whose marks were 2 powers of ten, 50% and 85%, was missed. For the 270 with a ligand that we class, like this one, as binding by one donor, the mean error was +0.3, with a standard deviation of 1.9. For the 51 with this case's charges, the mean error was +0.3, with a standard deviation of 2.1. For the 7 with this ion, the mean error was +3.3, with a standard deviation of 3.2. Too few have this ligand to give an error for those.", "scatter": "Independent searches of one solute's outer waters scatter by about 6 kJ/mol, which here is a standard deviation of about 1.3 in the value.", "log₁₀ K of binding": {"ωB97M-V": 7.3, "PBE0-D3(BJ)": 7.2, "r²SCAN-D4": 6.5, "CCSD(T)": 7.9}, "agreement": "The 4 methods agree in sign, and span 1.4, or 19% of ωB97M-V's value. They share the structures and the model of the water, whose errors aren't in that spread."}, {"model": "with no outer waters", "equation": "[Ga(H₂O)₆]³⁺ + C₂H₂N₃⁻ ⇌ [Ga(C₂H₃N₃)(OH)(H₂O)₄]²⁺ + H₂O", "known_error": "Against 553 binding constants that were measured, or follow from measured constants, ωB97M-V's values with no outer waters were 9.3 powers of ten off on average (185% of their mean size), with a mean error of +9.3. The other methods' average misses were: PBE0-D3(BJ) 10.0, r²SCAN-D4 10.1, LC-ωPBE-D3(BJ) 10.4, CCSD(T) 9.1 (on 188). Between like-charged cases that differ only in the ion or the ligand, the 2741 changes were off by 121% of their measured mean size, and 93% of the 1754 of a power of ten or more had the right sign. Within one oxidation state, the 2708 changes were off by 120% of their measured mean size, and 93% of the 1736 of a power of ten or more had the right sign. The check of ωB97M-V, whose marks were 2 powers of ten, 50% and 85%, was missed. For the 270 with a ligand that we class, like this one, as binding by one donor, the mean error was +6.9, with a standard deviation of 5.1. For the 51 with this case's charges, the mean error was +10.5, with a standard deviation of 5.4. For the 7 with this ion, the mean error was +16.2, with a standard deviation of 8.6. Too few have this ligand to give an error for those.", "log₁₀ K of binding": {"ωB97M-V": 17.8, "PBE0-D3(BJ)": 18.9, "r²SCAN-D4": 18.5, "LC-ωPBE-D3(BJ)": 19.6, "CCSD(T)": 18.5}, "agreement": "The 5 methods agree in sign, and span 1.8, or 10% of ωB97M-V's value. They share the structures and the model of the water, whose errors aren't in that spread.", "in_another_continuum": {"ωB97M-V in C-PCM": 26.7}}], "free_energy's_parts_kJ_per_mol": {"ωB97M-V energy in a vacuum": -1475.1, "ωB97M-V SMD solvation": 1359.6, "B3LYP-D4 nuclear motion, with spin and symmetry": 13.7, "total with no outer waters": -101.8, "ωB97M-V change to the model with outer waters": 60.0, "total with 12 outer waters": -41.8}, "species": [{"species": "[Ga(H₂O)₆]³⁺", "spin": "singlet", "coordination_number": 6, "shape": "octahedral", "bonds_to_the_centre": [{"donor": "H₂O", "B3LYP-D4_lengths_Å": [1.991, 1.992, 1.993, 1.997, 1.997, 1.997], "ωB97M-V_bond_orders": [0.4, 0.4, 0.4, 0.41, 0.41, 0.41]}], "ωB97M-V_charges_e": {"Ga": 1.45, "H₂O, on average": 0.26}, "most_positive_proton": {"on": "O", "ωB97M-V_charge_e": 0.459, "B3LYP-D4_bond_length_Å": 0.974}, "ωB97M-V_levels_eV": {"highest filled": -13.334, "lowest empty": 0.024}, "ωB97M-V_dipole_D": 5.44, "ωB97M-V_SMD_solvation_energy_kJ_per_mol": -2002.0, "CCSD_T1_diagnostic": 0.0099, "B3LYP-D4_zero_point_energy_kJ_per_mol": 399.4, "symmetry_number": 24, "searched": {"relaxations by the learned potential": 264, "constitutions ranked by DFT": 7, "forms that DFT began to relax": 4}, "its_clusters_with_outer_waters": [{"hydrogen_bonds_given_to_the_outer_waters": 12, "hydrogen_bonds_taken_from_them": 1, "ωB97M-V_charge_on_them_e": 1.03, "B3LYP-D4_bonds_to_the_centre_Å": {"H₂O": [1.981, 1.985, 1.989, 1.994, 2.031, 2.034]}, "ωB97M-V_chemical_potential_less_that_with_no_outer_waters_kJ_per_mol": -91.6}, {"hydrogen_bonds_given_to_the_outer_waters": 12, "hydrogen_bonds_taken_from_them": 2, "ωB97M-V_charge_on_them_e": 1.04, "B3LYP-D4_bonds_to_the_centre_Å": {"H₂O": [1.981, 1.982, 1.991, 1.997, 2.013, 2.026]}, "ωB97M-V_chemical_potential_less_that_with_no_outer_waters_kJ_per_mol": -92.7}, {"hydrogen_bonds_given_to_the_outer_waters": 12, "hydrogen_bonds_taken_from_them": 1, "ωB97M-V_charge_on_them_e": 1.04, "B3LYP-D4_bonds_to_the_centre_Å": {"H₂O": [1.988, 1.988, 1.991, 1.993, 2.008, 2.031]}, "ωB97M-V_chemical_potential_less_that_with_no_outer_waters_kJ_per_mol": -103.5}]}, {"species": "C₂H₂N₃⁻", "spin": "singlet", "ωB97M-V_most_negative_donor's_charge_e": -0.39, "ωB97M-V_levels_eV": {"highest filled": -8.649, "lowest empty": 1.586}, "ωB97M-V_dipole_D": 5.22, "ωB97M-V_SMD_solvation_energy_kJ_per_mol": -267.9, "CCSD_T1_diagnostic": 0.0126, "B3LYP-D4_zero_point_energy_kJ_per_mol": 119.5, "symmetry_number": 2, "searched": {"relaxations by the learned potential": 132, "constitutions ranked by DFT": 1, "forms that DFT began to relax": 2}, "its_clusters_with_outer_waters": [{"hydrogen_bonds_given_to_the_outer_waters": 0, "hydrogen_bonds_taken_from_them": 5, "ωB97M-V_charge_on_them_e": -0.35, "ωB97M-V_chemical_potential_less_that_with_no_outer_waters_kJ_per_mol": -11.2}, {"hydrogen_bonds_given_to_the_outer_waters": 0, "hydrogen_bonds_taken_from_them": 5, "ωB97M-V_charge_on_them_e": -0.39, "ωB97M-V_chemical_potential_less_that_with_no_outer_waters_kJ_per_mol": -6.7}, {"hydrogen_bonds_given_to_the_outer_waters": 0, "hydrogen_bonds_taken_from_them": 4, "ωB97M-V_charge_on_them_e": -0.36, "ωB97M-V_chemical_potential_less_that_with_no_outer_waters_kJ_per_mol": -7.9}]}, {"species": "[Ga(C₂H₃N₃)(OH)(H₂O)₄]²⁺", "spin": "singlet", "coordination_number": 6, "shape": "octahedral", "opposite_each_other": ["H₂O and H₂O", "H₂O and OH", "H₂O and ring N (like atom 1) of C₂H₃N₃"], "bonds_to_the_centre": [{"donor": "ring N (like atom 1) of C₂H₃N₃", "B3LYP-D4_lengths_Å": [2.049], "ωB97M-V_bond_orders": [0.43]}, {"donor": "OH", "B3LYP-D4_lengths_Å": [1.851], "ωB97M-V_bond_orders": [0.68]}, {"donor": "H₂O", "B3LYP-D4_lengths_Å": [2.054, 2.058, 2.062, 2.073], "ωB97M-V_bond_orders": [0.36, 0.35, 0.35, 0.35]}], "ωB97M-V_charges_e": {"Ga": 1.33, "C₂H₃N₃": 0.34, "OH": -0.55, "H₂O, on average": 0.22}, "the_ligands'_movable_protons_are_on": {"ring N (like atom 1)": 1}, "most_positive_proton": {"on": "O", "ωB97M-V_charge_e": 0.449, "B3LYP-D4_bond_length_Å": 0.973}, "ωB97M-V_levels_eV": {"highest filled": -10.598, "lowest empty": 0.286}, "ωB97M-V_dipole_D": 7.99, "ωB97M-V_SMD_solvation_energy_kJ_per_mol": -879.5, "CCSD_T1_diagnostic": 0.0112, "B3LYP-D4_zero_point_energy_kJ_per_mol": 462.2, "symmetry_number": 1, "searched": {"relaxations by the learned potential": 176, "constitutions ranked by DFT": 22, "forms that DFT began to relax": 9}, "other_forms": [{"form": "[Ga(C₂H₃N₃)(OH)(H₂O)₃]²⁺", "spin": "singlet", "shape": "trigonal bipyramidal", "donors": {"ring N (like atom 1) of C₂H₃N₃": 1, "H₂O": 3, "OH": 1}, "the_ligands'_movable_protons_are_on": {"ring N (like atom 1)": 1}, "free_energy_above_it_with_no_outer_waters_kJ_per_mol": {"ωB97M-V": 17.1, "PBE0-D3(BJ)": 12.8, "r²SCAN-D4": 20.3, "LC-ωPBE-D3(BJ)": 11.1}}], "B3LYP-D4_harmonic_wavenumbers_cm⁻¹": "32 69 89 108 137 138 149 154 157 182 191 195 198 220 225 234 246 260 301 333 363 396 475 476 515 570 594 647 687 695 711 718 744 756 824 835 924 976 1007 1094 1113 1204 1251 1348 1415 1478 1562 1566 1579 1585 1589 3294 3309 3555 3633 3721 3724 3727 3776 3795 3800 3802 3818", "B3LYP-D4_atoms_Å": "Ga 0.000 0.000 0.000; C -2.028 -2.140 3.005; C -0.988 -2.025 2.104; N -1.162 -0.839 1.464; N -2.230 -0.223 1.908; N -2.745 -1.007 2.830; H -2.302 -2.906 3.725; H -0.160 -2.691 1.883; O 1.344 -1.263 0.157; O 0.875 1.147 -1.489; O 0.826 1.313 1.359; O -1.511 1.377 -0.201; O -1.038 -1.006 -1.465; H 0.705 2.264 1.197; H 0.880 0.733 -2.370; H -0.509 -1.654 -1.962; H -1.237 2.304 -0.312; H 2.029 -1.135 -0.513; H -3.597 -0.720 3.318; H 1.777 1.176 1.511; H -2.146 1.350 0.543; H -1.517 -0.472 -2.123; H 1.796 1.407 -1.308", "its_clusters_with_outer_waters": [{"hydrogen_bonds_given_to_the_outer_waters": 10, "hydrogen_bonds_taken_from_them": 3, "ωB97M-V_charge_on_them_e": 0.62, "B3LYP-D4_bonds_to_the_centre_Å": {"ring N (like atom 1) of C₂H₃N₃": [2.087], "OH": [1.905], "H₂O": [2.017, 2.022, 2.022, 2.072]}, "ωB97M-V_chemical_potential_less_that_with_no_outer_waters_kJ_per_mol": -53.5}], "the_first_cluster's_B3LYP-D4_atoms_Å": "Ga 0.000 0.000 0.000; C -1.572 -2.399 3.123; C -0.539 -1.703 2.526; N -1.044 -1.152 1.393; N -2.310 -1.465 1.259; N -2.626 -2.213 2.297; H -1.635 -2.989 4.033; H 0.496 -1.569 2.825; O 1.417 -1.271 -0.068; O 0.813 1.230 -1.457; O 0.895 1.085 1.452; O -1.512 1.321 0.189; O -0.983 -0.973 -1.475; H 0.815 2.079 1.347; H 1.131 0.708 -2.249; H -0.384 -1.563 -1.988; H -1.415 2.265 -0.102; H 2.272 -0.874 0.163; H -3.606 -2.579 2.394; H 1.874 0.902 1.477; H -2.424 1.019 -0.090; H -1.550 -0.452 -2.120; H 1.617 1.743 -1.166; O -5.187 -3.181 2.572; H -5.835 -2.486 2.771; H -5.526 -3.612 1.772; O -3.849 0.298 -0.553; H -3.583 0.231 -1.497; H -3.565 -0.538 -0.135; O 4.125 1.285 -3.228; H 4.863 0.667 -3.107; H 3.343 0.719 -3.428; O -0.989 2.710 -2.997; H -0.265 2.235 -2.527; H -0.587 3.087 -3.794; O 1.749 -0.078 -3.596; H 1.607 -1.023 -3.333; H 1.242 0.057 -4.412; O 3.497 0.599 1.098; H 4.179 0.796 1.758; H 3.570 1.299 0.405; O -2.577 0.428 -3.026; H -2.105 1.283 -3.155; H -2.790 0.075 -3.923; O -3.254 -0.635 -5.468; H -3.337 0.022 -6.178; H -2.611 -1.278 -5.807; O 3.191 2.366 -0.942; H 3.339 3.322 -0.895; H 3.630 2.049 -1.776; O 0.771 3.722 1.152; H 1.594 4.000 0.722; H 0.063 3.901 0.491; O 1.172 -2.390 -2.390; H 1.416 -2.080 -1.459; H 1.366 -3.337 -2.451; O -1.342 3.902 -0.598; H -2.145 4.425 -0.449; H -1.299 3.711 -1.565"}], "run_times": ["a search by a learned potential (OrbMol-v2, with a cheap continuum), with single points by B3LYP-D4 in C-PCM water in PySCF, 3 runs (3 to 22 atoms): 18 to 231 s each on 8 vCPUs (AMD EPYC).", "relaxation of the likeliest forms by B3LYP-D4 in C-PCM water, in PySCF, 2 runs (19 to 23 atoms): 287 to 733 s each on 8 vCPUs (AMD EPYC, Intel Xeon).", "a search by a learned potential (OrbMol-v2, with a cheap continuum), with single points and forces by B3LYP-D4 in C-PCM water in PySCF, 2 runs (22 to 23 atoms): 124 to 577 s each on 8 vCPUs (AMD EPYC, Intel Xeon).", "relaxation of the likeliest forms by B3LYP-D4 in C-PCM water, in PySCF, 2 runs (3 to 7 atoms): 17 to 43 s each on 4 vCPUs (AMD EPYC).", "vibrations by B3LYP-D4 in C-PCM water, in PySCF, 2 runs (3 to 7 atoms): 5 to 39 s each on 4 vCPUs (AMD EPYC, Intel Xeon).", "def2-TZVPD single points in PySCF, in four functionals in SMD water, and in ωB97M-V also in C-PCM and a vacuum, 9 runs (3 to 23 atoms): 11 to 913 s each on 4 vCPUs (AMD EPYC, Intel Xeon).", "vibrations by B3LYP-D4 in C-PCM water, in PySCF, 3 runs (19 to 23 atoms): 291 to 501 s each on 16 vCPUs (AMD EPYC, Intel Xeon).", "a search of outer waters by a learned potential (OrbMol-v2, with a cheap continuum), 7 runs (43 to 59 atoms): 465 to 1,265 s each on 32 vCPUs (AMD EPYC, Intel Xeon).", "relaxation with outer waters by B3LYP-D4 in C-PCM water, in PySCF, 7 runs (43 to 59 atoms): 461 to 1,238 s each on 16 vCPUs (AMD EPYC, Intel Xeon).", "vibrations with outer waters by B3LYP-D4 in C-PCM water, in PySCF, 12 runs (43 to 59 atoms): 1,232 to 2,738 s each on 32 vCPUs (AMD EPYC, Intel Xeon).", "def2-TZVPD single points in PySCF, in three functionals in SMD water, 6 runs (43 to 55 atoms): 519 to 1,044 s each on 16 vCPUs (AMD EPYC, Intel Xeon).", "def2-TZVPD single points in PySCF, in three functionals in SMD water (59 atoms): 936 s on 32 vCPUs (AMD EPYC)."]}